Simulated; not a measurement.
{"material": "amorphous Fe₇₇B₁₂Zr₁₁", "nominal_atomic_percent": {"B": 12.0, "Fe": 77.0, "Zr": 11.0}, "how_its_cells_were_made": "The learned potential PET-OMat-S 1.0 cooled 4 melts of about 100 atoms (starting temperature 2900 to 3300 K) at 80 to 90 K/ps, with its pressure corrected to DFT's, to 45% of their starting temperature, and then to 300 K in a few ps. VASP, in r²SCAN at one k-point, with collinear spin from a ferromagnetic start, then relaxed each glass's atoms and volume at 0 K. So fast a quench leaves more disorder than a real glass has, and the composition may really crystallise or unmix.", "cell": "Number 2 of 4. One cell's values scatter about the glass's.", "atoms_in_the_cell": {"B": 12, "Fe": 77, "Zr": 11}, "structure": {"method": "A learned potential's quench, relaxed in r²SCAN by VASP.", "cubic_cell_side_angstrom": 10.716, "positions_angstrom": {"B": [[5.01, 8.73, 9.9], [5.16, 5.4, 8.69], [8.78, 2.35, 6.23], [7.72, 9.11, 1.47], [2.43, 8.62, 7.26], [2.78, 1.42, 0.08], [7.91, 0.35, 8.85], [9.51, 5.52, 6.3], [1.91, 9.0, 10.66], [8.74, 5.17, 1.01], [7.91, 5.72, 5.46], [8.73, 8.75, 6.67]], "Fe": [[8.07, 0.35, 6.33], [3.5, 6.13, 7.19], [9.95, 7.32, 7.79], [9.72, 0.48, 10.01], [10.57, 3.59, 6.16], [4.22, 1.69, 9.25], [5.14, 3.37, 2.97], [6.3, 5.0, 4.25], [2.82, 10.46, 6.0], [4.37, 8.3, 6.43], [2.17, 4.86, 4.61], [1.12, 2.42, 1.27], [10.01, 6.45, 10.18], [3.13, 8.17, 9.13], [3.17, 3.36, 0.49], [9.37, 7.35, 5.31], [7.84, 6.78, 7.26], [5.96, 10.55, 9.62], [1.33, 4.68, 2.1], [4.2, 6.43, 4.73], [5.56, 7.46, 8.34], [5.71, 6.79, 10.68], [1.6, 6.96, 0.43], [6.91, 2.13, 9.68], [8.71, 3.91, 4.69], [5.31, 4.1, 10.46], [7.66, 0.22, 0.47], [3.55, 3.92, 8.67], [0.48, 2.96, 3.85], [8.86, 2.29, 8.29], [0.27, 8.21, 3.85], [1.7, 10.31, 8.56], [4.38, 1.84, 6.58], [5.49, 10.49, 5.73], [9.67, 10.16, 7.91], [2.01, 6.86, 3.03], [6.23, 7.53, 2.48], [5.81, 3.5, 7.9], [10.32, 6.28, 1.86], [4.31, 3.91, 5.33], [2.37, 1.63, 7.52], [1.42, 4.75, 10.28], [8.0, 7.05, 0.99], [3.6, 10.24, 10.59], [6.77, 9.4, 7.46], [1.88, 4.17, 7.11], [4.36, 1.32, 4.17], [2.82, 2.96, 3.09], [0.11, 1.06, 6.41], [3.58, 5.96, 9.96], [1.44, 6.49, 8.56], [7.35, 2.74, 3.12], [1.22, 0.16, 0.48], [5.74, 9.41, 1.05], [10.6, 5.51, 4.17], [0.52, 9.07, 6.42], [0.87, 6.28, 6.22], [2.27, 2.33, 5.34], [3.76, 8.04, 0.9], [5.88, 5.57, 6.64], [9.43, 9.85, 4.87], [2.3, 8.02, 5.21], [8.27, 5.9, 3.23], [1.96, 9.05, 2.07], [8.0, 4.17, 6.93], [0.34, 8.61, 9.38], [6.31, 1.14, 7.66], [9.23, 1.57, 4.46], [6.66, 4.97, 1.65], [9.98, 3.81, 10.69], [7.83, 3.1, 0.83], [4.24, 10.16, 7.99], [3.03, 0.74, 2.11], [6.6, 2.41, 5.47], [10.26, 4.83, 8.24], [9.57, 3.87, 2.41], [8.58, 8.3, 3.18]], "Zr": [[10.19, 8.88, 1.14], [7.63, 5.15, 9.45], [8.03, 8.57, 9.6], [5.31, 1.54, 1.09], [6.72, 7.91, 5.11], [9.59, 1.22, 1.87], [4.12, 9.15, 3.56], [1.15, 0.17, 3.87], [0.86, 2.35, 9.21], [7.08, 10.68, 3.45], [4.03, 5.61, 2.05]]}}, "density": {"method": "The volume that VASP's r²SCAN gave after the learned potential's quench.", "known_error": "Against 31 measured amorphous metals it was 3% high on average, and its root-mean-square error in a change was 9%.", "g_per_cm3": 7.33}}